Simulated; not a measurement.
{"formula": "V3SI3Br4", "space_group": "Cm", "property": "band gap", "method": {"name": "HSE06, without phonons or spin–orbit coupling, but for the values that name the coupling", "program": "dft", "known_error": "In our tests on 44 magnetic insulators of 3d metals, HSE06 missed the measured gap, mostly an edge of absorption, by 0.7 eV on average, and was usually too wide."}, "notes": ["The least direct gap is taken within one spin.", "HSE06 can hold up moments and open a false gap in a compound that is really a metal, as many with one d electron or a mixed valence are.", "That is with the moments along c, and is only an estimate, since a magnet's band edges may be other states in the two methods.", "Coordinates of k are in the reciprocal axes of the conventional cell.", "The remaining notes are on the crystal's structure and ground state.", "r²SCAN+U+rVV10 can choose the wrong magnetic order, or give one to a crystal that really has none.", "With a U, an order of the d orbitals can distort a crystal far more than it really does."], "structure": {"cell": {"a": 13.125, "b": 7.498, "c": 6.348, "beta": 90.29}, "sites": [["V", "2a", 0, 0, 0], ["V", "4b", 0.2369, 0.2327, 0.9972], ["S", "2a", 0.1591, 0, 0.8037], ["I", "2a", 0.6593, 0, 0.7434], ["I", "4b", 0.409, 0.2496, 0.7478], ["Br", "2a", 0.3221, 0, 0.235], ["Br", "2a", 0.8245, 0, 0.2213], ["Br", "4b", 0.0784, 0.2415, 0.2316]], "relaxed_in": "r²SCAN+U+rVV10 (U = 1 eV on V)", "starting_structure": "a calculated one, made by putting other elements into a structure from the Materials Project or the Crystallography Open Database and relaxing it with the learned potential PET-OMat"}, "values": {"band_gap_eV": 1.41, "gap_type": "indirect", "valence_top_at": "Γ", "conduction_bottom_at": "zone-boundary point k = (0, 0, 0.5)", "least_direct_gap_eV": 1.48, "least_direct_gap_at": "Γ", "band_gap_with_spin_orbit_eV": 1.26, "sizes_of_the_largest_moments_within_atomic_spheres_μB": {"V": 1.86}}, "ground_state": {"method": "r²SCAN+U+rVV10", "program": "dft", "energy_above_hull_meV_per_atom": 55, "band_gap_eV": 0.67, "band_gap_with_spin_orbit_eV": 0.52, "magnetic_order": "ferromagnetic"}, "notes_on_the_results": {"notes": ["Both edges belong to the majority spin.", "The gap with spin–orbit coupling is HSE06's, less the 0.15 eV that the coupling takes from the gap in r²SCAN+U+rVV10 on this structure.", "The remaining notes are on the crystal's structure and ground state.", "The crystal's relaxation began in space group P3m1 with 11 atoms in the primitive cell, and didn't keep that symmetry."]}, "run_times": {"this_property": ["HSE06 single point with band energies (11 atoms, 30 k-points, bands at 6 k-points, spin-polarised): 90 s on 16 vCPUs (Intel Xeon)."]}}